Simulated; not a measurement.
{"material": "amorphous SiO₂/largely crystalline HfO₂ with an oxide layer of 50% Ca and 50% Pr", "family": "dipole layers between amorphous silica and largely crystalline hafnia", "design": {"dopant": "Pr", "codopant": "Ca", "share": 50}, "added_cations_1e14_per_cm2": {"Ca": 3.63, "Pr": 3.63}, "method": "Learned potentials made this structure. NEP89 quenched the two films, and PET-MAD relaxed them, and then, with every mass set to 25 u, melted the middle of the stack at 5000 K, held it at 3200 K for 4.5 ps, cooled it to 1400 K in 9 ps and then to 100 K, and relaxed it. r²SCAN in our DFT code at 500 eV (PAW, Γ point, dipole correction) then relaxed it for up to 12 steps, towards 0.12 eV/Å. Atoms tagged 0 stayed where the potentials put them, and those tagged 2 moved as one body. The undoped stacks' and crystalline oxides' values were calculated beforehand in our DFT code, with the same PAW files. A threshold shift is the vacuum step of a blank, which is the same stack with a layer of HfO₂, less this stack's. The learned potential is poor for open 4f shells, so it melted La in place of Pr, and only the DFT relaxation tells the two apart. There Pr is trivalent, with its 4f electrons held in the core, so their levels are left out of the gap.", "check_against_measurements": "This method missed its check: for six elements, differences between mean shifts were 0.32 V off, where 0.25 was allowed and predicting no change gives 0.44. That supports a large change's direction, and not its size. The other quantities are unchecked. No measured shift was compared for Ca. No measured shift was compared for Pr.", "limits": "There is no silicon channel, gate metal or fixed charge, and the layer was put at the interface by hand. The potentials have no explicit long-range electrostatics. PET-MAD's energies favour large dipoles more than r²SCAN's do, so it probably exaggerates differences between layers. The slab's free faces can set its gap. The melt's height is fixed by an assumed volume for each oxide, which the added thickness mostly repeats.", "note": "This is one small glass. Its step scatters from glass to glass by 0.6 to 1.2 V, depending on the layer, so only the mean of many is a prediction. A state's shares are as our DFT code divides it among the atoms, and another division would give other shares.", "caution": "Some of these results are doubtful; see the notes after them.", "zero_of_the_shifts": "The blank only adds HfO₂ to HfO₂, which should shift nothing, yet its vacuum step lies 0.26 ± 0.05 V from that of the stack with no layer, for an unknown cause. So the zero of these shifts is unsure by about that much, and those from the blank were mostly more negative than the measured ones.", "threshold_shift_of_all_cells_V": {"mean": -0.807, "standard_error": 0.086, "cells": 125, "mean_from_the_stack_with_no_layer": -0.549}, "r2SCAN": {"vacuum_step_hafnia_less_silica_eV": -1.82, "slab_gap_eV": 3.313, "highest_filled_state_shares": {"O": 0.96, "Si": 0.04, "Hf": 0.0, "Ca": 0.01, "Pr": 0.0}, "lowest_empty_state_shares": {"O": 0.46, "Si": 0.0, "Hf": 0.54, "Ca": 0.0, "Pr": 0.0}, "threshold_shift_V": -0.108, "largest_force_left_eV_per_angstrom": 0.11, "dopants": {"Ca": {"effective_coordination_number": 4.97, "oxygen_bond_angstrom": 2.348, "share_of_its_oxygens_on_Si": 0.78, "share_of_its_oxygens_on_Hf": 0.44}, "Pr": {"effective_coordination_number": 5.42, "oxygen_bond_angstrom": 2.429, "share_of_its_oxygens_on_Si": 0.52, "share_of_its_oxygens_on_Hf": 0.52}}, "Si_O_Si_bridges": 39, "oxygens_on_one_Si": 18, "O_O_bonds": 0}, "structure_from_the_learned_potentials": {"cell_angstrom": [10.5, 10.5, 29.0], "elements": "O O O O Si O O Si Si Si O O Si O O O O Si Si O O O O O Si Si O Si O O O O O Si Si Si O Si Si Si Si O O O O O O Si O O O O O O O O O O Si Si Si O O Si O O Si O O O Si O O O O O Hf O O Hf O O O O Hf O O O O O O O Hf O Hf O Hf O O Hf O O Hf Hf Hf Hf O Hf Hf O O Hf O O Hf O O O O O O Hf Hf O Hf O O O O O Hf Hf Hf O O Hf O Hf O O Hf O O O Ca O Pr O O Pr O O O Ca Pr O Pr O O O Ca Ca", "tags": "101101000001100010010001011001010111111110001101100101011110111010010001211112222122122111112211122211121112211212122121211121121212222212211222111111111111111111", "positions_angstrom": [[1.948, 8.255, 9.693], [8.428, 9.501, 7.382], [1.362, 2.504, 9.466], [6.923, 1.994, 18.58], [6.46, 1.243, 5.906], [8.602, 8.702, 12.102], [7.334, 5.438, 5.623], [0.918, 10.482, 6.42], [5.293, 10.36, 8.151], [8.407, 6.592, 6.081], [3.147, 2.494, 5.989], [6.435, 6.818, 11.597], [7.32, 8.258, 11.291], [2.041, 4.934, 5.959], [6.105, 4.55, 7.873], [6.341, 0.931, 7.498], [5.049, 10.472, 9.75], [0.314, 2.493, 8.233], [7.405, 8.448, 8.078], [1.636, 7.607, 15.492], [0.814, 1.424, 7.143], [8.409, 8.034, 5.251], [5.873, 8.886, 7.689], [4.831, 5.463, 9.823], [0.693, 5.272, 6.827], [4.762, 9.546, 11.05], [5.824, 3.491, 12.245], [3.574, 0.929, 6.034], [9.287, 2.164, 8.626], [5.285, 2.845, 9.798], [3.861, 0.274, 7.51], [3.722, 10.031, 12.17], [2.281, 0.068, 5.522], [0.582, 9.107, 9.168], [2.344, 5.225, 12.122], [0.099, 2.025, 15.436], [1.477, 5.876, 10.854], [1.107, 6.838, 9.569], [8.767, 2.584, 10.138], [5.851, 0.466, 15.064], [0.389, 7.647, 14.396], [7.872, 6.982, 7.574], [10.147, 10.115, 5.472], [5.003, 0.852, 5.236], [9.819, 6.458, 14.67], [10.187, 7.694, 9.501], [0.218, 3.897, 7.492], [6.498, 3.006, 10.903], [10.049, 9.06, 14.589], [9.927, 5.966, 6.056], [1.153, 6.205, 8.055], [6.218, 9.396, 11.805], [7.592, 0.254, 5.246], [1.241, 7.829, 13.037], [3.555, 4.084, 8.0], [7.568, 1.654, 10.91], [4.455, 8.048, 10.483], [4.423, 10.175, 15.18], [1.144, 2.49, 11.072], [6.264, 4.364, 6.241], [4.922, 6.589, 10.929], [0.076, 10.32, 10.022], [2.26, 3.609, 11.658], [4.898, 4.13, 8.913], [10.015, 2.781, 11.176], [6.743, 2.852, 5.791], [3.355, 4.049, 6.374], [1.523, 1.238, 12.0], [0.94, 9.397, 7.624], [4.732, 4.597, 5.686], [8.635, 9.6, 5.773], [7.434, 8.41, 9.69], [4.565, 9.538, 21.948], [8.626, 7.832, 20.03], [7.194, 9.981, 15.253], [5.886, 1.154, 13.62], [9.23, 5.228, 16.142], [7.334, 0.792, 23.708], [2.036, 9.536, 21.742], [0.794, 2.538, 23.331], [7.334, 7.794, 23.72], [8.028, 4.16, 20.037], [7.334, 4.287, 23.714], [4.891, 4.292, 23.757], [1.808, 2.166, 19.55], [4.89, 7.786, 23.759], [4.569, 2.54, 21.943], [2.697, 9.134, 17.712], [8.126, 9.803, 17.88], [3.976, 4.122, 20.168], [1.695, 1.789, 15.125], [2.658, 2.575, 17.855], [6.039, 2.539, 23.337], [9.812, 9.538, 21.951], [6.355, 3.487, 16.768], [3.864, 6.029, 12.07], [5.982, 3.018, 20.088], [4.892, 0.791, 23.759], [7.285, 6.047, 21.759], [6.038, 9.538, 23.34], [10.004, 1.376, 16.94], [3.084, 6.16, 17.792], [9.166, 10.118, 16.033], [0.789, 6.039, 23.333], [9.063, 2.391, 18.665], [2.454, 9.418, 19.645], [10.336, 8.919, 17.244], [3.451, 7.788, 22.228], [6.033, 6.039, 23.34], [8.413, 3.657, 17.322], [8.706, 0.656, 20.016], [8.698, 7.79, 22.242], [0.16, 3.226, 19.326], [7.284, 9.54, 21.755], [7.706, 6.126, 19.362], [4.568, 6.04, 21.94], [10.146, 4.292, 23.762], [4.659, 4.016, 15.701], [2.087, 7.792, 23.706], [0.795, 0.349, 19.336], [9.814, 6.042, 21.947], [4.224, 5.984, 19.364], [9.784, 9.391, 19.171], [0.859, 8.124, 19.431], [3.454, 4.29, 22.225], [5.411, 9.754, 18.166], [5.609, 1.097, 20.413], [2.041, 2.541, 21.742], [5.95, 6.98, 19.093], [2.087, 4.286, 23.699], [6.725, 10.418, 19.44], [3.456, 0.789, 22.226], [8.702, 4.291, 22.24], [10.147, 0.79, 23.76], [9.816, 2.542, 21.948], [0.792, 9.536, 23.332], [5.129, 7.201, 14.974], [8.704, 0.79, 22.237], [2.087, 0.786, 23.696], [3.517, 7.737, 20.138], [1.407, 7.494, 17.482], [2.038, 6.045, 21.746], [10.145, 7.787, 23.764], [7.289, 2.544, 21.753], [7.812, 0.314, 12.857], [7.744, 3.873, 10.216], [2.291, 4.337, 16.149], [5.797, 4.446, 18.475], [5.832, 1.59, 16.241], [5.598, 5.216, 13.928], [8.102, 6.455, 17.458], [2.271, 5.09, 13.723], [7.293, 4.664, 15.365], [3.372, 8.284, 14.042], [3.444, 1.62, 13.233], [10.434, 3.632, 15.494], [6.145, 8.06, 16.777], [9.534, 1.143, 14.546], [3.207, 0.745, 20.079], [0.412, 5.742, 17.187], [0.305, 9.594, 12.084], [3.745, 0.614, 17.173]]}, "structure_after_r2SCAN": {"cell_angstrom": [10.5, 10.5, 29.0], "elements": "O O O O Si O O Si Si Si O O Si O O O O Si Si O O O O O Si Si O Si O O O O O Si Si Si O Si Si Si Si O O O O O O Si O O O O O O O O O O Si Si Si O O Si O O Si O O O Si O O O O O Hf O O Hf O O O O Hf O O O O O O O Hf O Hf O Hf O O Hf O O Hf Hf Hf Hf O Hf Hf O O Hf O O Hf O O O O O O Hf Hf O Hf O O O O O Hf Hf Hf O O Hf O Hf O O Hf O O O Ca O Pr O O Pr O O O Ca Pr O Pr O O O Ca Ca", "tags": "101101000001100010010001011001010111111110001101100101011110111010010001211112222122122111112211122211121112211212122121211121121212222212211222111111111111111111", "positions_angstrom": [[1.915, 8.263, 9.695], [8.428, 9.501, 7.382], [1.381, 2.504, 9.447], [6.916, 1.996, 18.388], [6.46, 1.243, 5.906], [8.588, 8.696, 12.077], [7.334, 5.438, 5.623], [0.918, 10.482, 6.42], [5.293, 10.36, 8.151], [8.407, 6.592, 6.081], [3.147, 2.494, 5.989], [6.403, 6.814, 11.577], [7.305, 8.242, 11.279], [2.041, 4.934, 5.959], [6.105, 4.55, 7.873], [6.341, 0.931, 7.498], [5.065, 10.502, 9.745], [0.314, 2.493, 8.233], [7.405, 8.448, 8.078], [1.602, 7.563, 15.321], [0.814, 1.424, 7.143], [8.409, 8.034, 5.251], [5.873, 8.886, 7.689], [4.815, 5.477, 9.793], [0.693, 5.272, 6.827], [4.75, 9.555, 11.017], [5.866, 3.609, 12.214], [3.574, 0.929, 6.034], [9.287, 2.164, 8.626], [5.302, 2.864, 9.81], [3.861, 0.274, 7.51], [3.686, 10.036, 12.109], [2.281, 0.068, 5.522], [0.551, 9.111, 9.159], [2.329, 5.252, 12.071], [0.091, 2.009, 15.206], [1.43, 5.858, 10.818], [1.076, 6.851, 9.553], [8.781, 2.65, 10.115], [5.838, 0.483, 14.883], [0.382, 7.602, 14.202], [7.872, 6.982, 7.574], [10.147, 10.115, 5.472], [5.003, 0.852, 5.236], [9.82, 6.401, 14.42], [10.156, 7.697, 9.465], [0.218, 3.897, 7.492], [6.53, 3.083, 10.887], [10.046, 9.012, 14.431], [9.927, 5.966, 6.056], [1.153, 6.205, 8.055], [6.193, 9.378, 11.787], [7.592, 0.254, 5.246], [1.252, 7.827, 12.867], [3.555, 4.084, 8.0], [7.584, 1.728, 10.886], [4.446, 8.068, 10.421], [4.354, 10.293, 14.982], [1.15, 2.527, 11.045], [6.264, 4.364, 6.241], [4.907, 6.614, 10.878], [0.034, 10.326, 10.0], [2.28, 3.627, 11.63], [4.898, 4.13, 8.913], [10.034, 2.868, 11.142], [6.743, 2.852, 5.791], [3.355, 4.049, 6.374], [1.5, 1.264, 11.958], [0.94, 9.397, 7.624], [4.732, 4.597, 5.686], [8.635, 9.6, 5.773], [7.421, 8.412, 9.684], [4.552, 9.531, 21.716], [8.589, 7.827, 19.805], [7.161, 9.97, 15.072], [5.896, 1.192, 13.454], [9.196, 5.208, 15.901], [7.32, 0.785, 23.476], [2.023, 9.529, 21.51], [0.78, 2.532, 23.099], [7.32, 7.787, 23.488], [8.014, 4.161, 19.817], [7.32, 4.28, 23.482], [4.877, 4.285, 23.525], [1.776, 2.147, 19.34], [4.877, 7.779, 23.527], [4.556, 2.534, 21.711], [2.654, 9.111, 17.486], [8.111, 9.83, 17.666], [3.95, 4.115, 19.943], [1.702, 1.823, 14.958], [2.633, 2.557, 17.661], [6.025, 2.532, 23.105], [9.799, 9.531, 21.719], [6.324, 3.491, 16.564], [3.83, 6.071, 12.008], [5.977, 3.011, 19.875], [4.878, 0.784, 23.527], [7.272, 6.04, 21.527], [6.024, 9.531, 23.108], [9.99, 1.371, 16.701], [3.015, 6.097, 17.598], [9.162, 10.095, 15.835], [0.775, 6.032, 23.101], [9.044, 2.368, 18.424], [2.436, 9.399, 19.414], [10.295, 8.88, 17.057], [3.437, 7.782, 21.996], [6.02, 6.033, 23.108], [8.392, 3.65, 17.102], [8.698, 0.648, 19.806], [8.684, 7.783, 22.01], [0.135, 3.209, 19.075], [7.27, 9.533, 21.523], [7.683, 6.112, 19.132], [4.554, 6.034, 21.708], [10.133, 4.286, 23.53], [4.582, 3.95, 15.537], [2.074, 7.785, 23.474], [0.776, 0.335, 19.112], [9.8, 6.035, 21.715], [4.203, 5.967, 19.133], [9.77, 9.382, 18.969], [0.834, 8.111, 19.243], [3.44, 4.283, 21.993], [5.39, 9.728, 17.992], [5.585, 1.093, 20.194], [2.027, 2.534, 21.51], [5.931, 6.964, 18.844], [2.074, 4.279, 23.467], [6.71, 10.411, 19.239], [3.442, 0.782, 21.994], [8.688, 4.284, 22.008], [10.134, 0.783, 23.528], [9.803, 2.536, 21.716], [0.779, 9.529, 23.1], [5.078, 7.281, 14.878], [8.691, 0.783, 22.005], [2.074, 0.78, 23.464], [3.504, 7.722, 19.907], [1.365, 7.452, 17.298], [2.024, 6.038, 21.514], [10.131, 7.78, 23.532], [7.276, 2.538, 21.521], [7.811, 0.32, 12.718], [7.766, 3.945, 10.179], [2.213, 4.302, 16.003], [5.788, 4.453, 18.271], [5.862, 1.574, 16.083], [5.438, 5.268, 13.849], [8.096, 6.481, 17.238], [2.29, 5.112, 13.674], [7.212, 4.729, 15.202], [3.355, 8.345, 13.94], [3.423, 1.618, 13.188], [10.383, 3.61, 15.252], [6.24, 8.063, 16.616], [9.578, 1.09, 14.301], [3.192, 0.73, 19.836], [0.348, 5.715, 16.982], [0.318, 9.673, 12.06], [3.762, 0.609, 17.032]]}, "notes_on_the_results": {"known_limit": "Where our DFT code holds a lanthanide's 4f shell in the core, it uses pslibrary's PAW files with an added f projector. That projector was set by agreement with VASP, so a repeat in VASP isn't wholly independent. "}, "run_times": ["melt and quench of 2 cells with the learned potential PET-MAD, 64 runs (162 atoms): 2,072 to 5,404 s each on 4 vCPUs (AMD EPYC, Intel Xeon).", "r²SCAN relaxation in our DFT code, 126 runs (162 atoms): 146 to 1,388 s each on 16 vCPUs (AMD EPYC, Intel Xeon).", "HSE06 single point in our DFT code, 4 runs (162 atoms): 453 to 1,267 s each on 16 vCPUs (AMD EPYC, Intel Xeon)."]}